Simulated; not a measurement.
{"step": "dmap* → CH3CHCH2N(CH3)CH3* + O*", "abbreviations": {"dmap": "1-dimethylamino-2-propoxide, C5H12NO"}, "face": "NiSi(010)", "about": "Part of a network of reactions for the thermal atomic layer deposition of NiSi on itself. The slab was cut from the crystal at rev-vdW-DF2's lattice (a = 5.156, b = 3.364, c = 5.600 Å), and is 6.7 Å thick, with its lowest 40% of atoms held and Ni and Si outermost. In rev-vdW-DF2 its surface energy is 16% above that of the lowest face that was tried, (111), at chemical potentials midway between those of the film's equilibria with its two neighbouring solids. In rev-vdW-DF2's tests of this slab with Cl, CO and an adatom, a finer k-mesh than the energies' moved an energy of adsorption by up to 0.01 eV (0.9%), a wider cell (where the site was the same) by 0.05 eV (3.9%), and more held layers by 0.03 eV (2.3%), where the percentages are of those energies' mean size. Large adsorbates in the wide cell also shift the top atoms sideways, by up to 0.5 Å, which those tests don't cover. ", "method": "Plane-wave PAW DFT in our DFT code. rev-vdW-DF2 made the structures and vibrations, from starts that learned potentials proposed, and r²SCAN+rVV10, optB88-vdW and RPBE are single points on those structures. optB88-vdW is close kin to rev-vdW-DF2, so their agreement shows little, and RPBE has no dispersion, so it binds large fragments too weakly. A star marks what is adsorbed. Each fragment is alone in its cell on a clean face, where a film that grows is crowded and rough. Energies are electronic, with no zero-point energy unless they say so. The slab is Ni40Si40, with its lowest 32 atoms held, in a cell of 1.16 nm² by 25 Å, with a dipole correction. Its k-mesh is 2×2 shifted for structures and 3×3 shifted for energies, which are extrapolated from a Gaussian smearing of 0.2 eV. Each energy had a search for lower electronic states. rev-vdW-DF2's also tested for a magnet, and the other methods have spin only where it found one. Wavenumbers are with the slab held still, so by the reduced mass the stretch of a bond to one of its atoms is too low, by up to about half where that atom is much the lighter. Reactants and products are each at their lowest found, and apart, from runs that aren't among those timed here. Atoms count as bonded within 1.22 times the sum of their covalent radii plus 0.1 Å, and hollows of different stacking aren't told apart.", "search": "The learned potential PET-MAD began 18 scans and 40 guesses with the bonds half made, and refined the lowest, which it also tried at 24 other places. Another learned potential climbed from 32 copies of the lowest tops. DFT tried 3 of the lowest paths, and a lower one may exist. Moves between sites and conformers are taken to be faster than the step. One calculator jumped between all these structures, which is the likely cause of any warning on its trajectory's energy.", "known_errors": ["Against 15 barriers of small molecules on Ru, Rh, Ir and NiAl, derived from measurements (three are those of functionals that match molecular beams, one of them RPBE), the mean absolute error was 0.41 eV (46% of the mean size) in rev-vdW-DF2, 0.50 (55%) in r²SCAN+rVV10, 0.35 (39%) in optB88-vdW and 0.16 (18%) in RPBE. On average rev-vdW-DF2 put the 7 from the gas 0.56 eV (77%) too low, the 5 splittings on the surface 0.29 eV (31%) too low and the 3 recombinations 0.28 eV (22%) too high. In rev-vdW-DF2, 29 differences between them of over 0.2 eV (0.87 on average) were 58% off, and 86% had the right sign. So rev-vdW-DF2 missed our pass mark (0.2 eV and 25%, with differences under 50% off and 85% right in sign). RPBE met it. Trends between faces are barely tested. No measured case had a halogen, a precursor or a large ligand, or was on Mo or a silicide.", "A random 162 steps were searched again on PET-MAD alone, about three times as hard and from another seed. In rev-vdW-DF2 its top was over 0.1 eV lower (about 14% of a typical barrier) in 24, and that much higher in 11. Only 10 of the lower ones were converged saddles that lead to the products, and those were at most 0.5 eV lower.", "As a test of the program alone, VASP made r²SCAN+rVV10 single points on the same structures for 1099 steps of smaller fragments without spin. Its barriers differed from our DFT code's by a mean 0.004 eV (0.6% of their mean size), and by at most 0.03."], "outcome": "The top is a saddle that was converged on DFT's forces, with a negative curvature along its mode. DFT relaxations from its two sides gave the structures before and after it. Those could stop at 0.05 eV/Å, so either may be a shelf and no true minimum.", "top_above_the_reactants_eV": {"rev-vdW-DF2": 1.36, "r²SCAN+rVV10": 1.46, "optB88-vdW": 1.31, "RPBE": 1.34, "range": "0.15 eV, 11% of their mean size (0.15 eV without RPBE)"}, "reaction_energy_eV": {"rev-vdW-DF2": -1.19, "r²SCAN+rVV10": -1.32, "optB88-vdW": -1.22, "RPBE": -1.12, "range": "0.20 eV, 16% of their mean size (0.13 eV without RPBE)", "signs": "agree"}, "rates": {"about": "By transition-state theory, at kT/h over the highest in free energy of the top and the two sides, with no tunnelling, diffusion or count of equivalent paths. Where two fragments meet, a constant is per site, and is to be multiplied by both coverages. The adsorbate's atoms vibrate harmonically on a rigid slab, with imaginary modes and those under 50 cm⁻¹ raised to that, which understates the entropy of what is loosely bound.", "°C": [200, 300, 400], "forward": {"rev-vdW-DF2_zero_point_change_to_the_top_eV": -0.14, "rev-vdW-DF2_prefactor_over_the_top_at_300_°C_per_s": "2.2e+13", "log10_rate_constant_per_s": {"rev-vdW-DF2": [0.3, 2.6, 4.3], "r²SCAN+rVV10": [-0.8, 1.7, 3.5], "optB88-vdW": [0.7, 3.0, 4.6], "RPBE": [0.4, 2.8, 4.4], "range": [1.5, 1.3, 1.1], "range_without_RPBE": [1.5, 1.3, 1.1]}}, "backward": {"rev-vdW-DF2_zero_point_change_to_the_top_eV": -0.09, "rev-vdW-DF2_prefactor_over_the_top_at_300_°C_per_s": "3.5e+13", "log10_rate_constant_per_s": {"rev-vdW-DF2": [-12.7, -8.1, -4.8], "r²SCAN+rVV10": [-15.2, -10.1, -6.5], "optB88-vdW": [-12.5, -7.9, -4.7], "RPBE": [-11.8, -7.3, -4.2], "range": [3.4, 2.8, 2.3], "range_without_RPBE": [2.7, 2.2, 1.8]}}}, "in_rev-vdW-DF2": {"apart": {"dmap*": "O to 1 Si; N to 1 Si", "CH3CHCH2N(CH3)CH3*": "C to 1 Si; N to 1 Si", "O*": "O to 2 Si"}, "along_the_path": {"before": {"eV_against_the_top_on_the_structures_mesh": -1.22, "parting_C5–O7_Å": 1.42, "bonded": "O to 1 Si; N to 1 Si"}, "top": {"eV_against_the_top_on_the_structures_mesh": 0.0, "parting_C5–O7_Å": 2.14, "bonded": "O to 2 Si; N to 1 Si"}, "after": {"eV_against_the_top_on_the_structures_mesh": -1.53, "parting_C5–O7_Å": 3.89, "bonded": "C to 1 Ni; O to 2 Si; N to 1 Si"}}, "at_the_top": {"bonds_to_the_slab_Å": {"O7–Si(s)": [1.75, 1.78], "N11–Si(s)": [2.16]}, "own_bonds_Å": {"C1–C5": 1.48, "C5–C8": 1.46, "C8–N11": 1.5, "N11–C12": 1.49, "N11–C16": 1.48}, "bader_charge_e": -1.3, "bader_charges_e": {"C1": 0.04, "C5": 0.05, "O7": -1.49, "C8": 0.26, "N11": -1.06, "C12": 0.27, "C16": 0.27}, "work_function_eV": {"clean": 5.01, "with_it": 3.48}, "moment_of_the_cell_μB": 0.39, "largest_move_of_a_slab_atom_Å": 0.36, "wavenumbers_cm-1": "250i 56 76 99 146 151 176 192 217 239 242 283 325 364 409 446 470 493 519 762 795 870 897 965 987 999 1071 1093 1122 1140 1167 1208 1244 1289 1346 1363 1377 1384 1410 1412 1415 1422 1431 1439 1443 2500 2881 2888 2910 2925 2958 2965 2989 3003 3013 3025 3026", "structure_Å": "C1 0.00 0.00 3.59; H2 1.04 -0.15 3.93; H3 -0.62 0.25 4.48; H4 -0.39 -0.95 3.19; C5 -0.10 1.08 2.58; H6 -1.02 1.13 1.99; O7 0.92 0.03 1.02; C8 0.74 2.27 2.66; H9 1.11 2.41 3.69; H10 1.68 2.17 2.03; N11 0.12 3.56 2.21; C12 -1.18 3.78 2.89; H13 -1.91 3.02 2.58; H14 -1.04 3.74 3.98; H15 -1.57 4.76 2.59; C16 1.05 4.65 2.60; H17 2.02 4.49 2.12; H18 0.63 5.61 2.28; H19 1.17 4.65 3.70; Si(s) 1.92 1.01 -0.03; Si(s) -0.04 -1.07 0.01; Si(s) -0.28 3.73 0.09"}}, "run_times": ["a search for a fragment's poses with the learned potential PET-MAD (99 atoms): 910 s on 16 vCPUs (AMD EPYC).", "a search for a step's saddles with the learned potential PET-MAD (99 atoms): 2,109 s on 16 vCPUs (Intel Xeon).", "rev-vdW-DF2 search for a saddle and its ends in our DFT code, with the learned potential PET-MAD choosing the steps, 2 runs (99 atoms): 1,094 to 1,404 s each on 16 vCPUs (Intel Xeon).", "rev-vdW-DF2 relaxation of a slab in our DFT code (80 atoms): 40 s on 16 vCPUs (Intel Xeon).", "rev-vdW-DF2 single point on a slab in our DFT code, with a search for lower electronic states, 3 runs (80 to 99 atoms): 38 to 545 s each on 16 vCPUs (AMD EPYC, Intel Xeon).", "r²SCAN+rVV10 single point on a slab in our DFT code, with a search for lower electronic states, 2 runs (80 to 99 atoms): 477 to 601 s each on 16 vCPUs (Intel Xeon).", "optB88-vdW single point on a slab in our DFT code, with a search for lower electronic states, 2 runs (80 to 99 atoms): 35 to 350 s each on 16 vCPUs (AMD EPYC, Intel Xeon).", "RPBE single point on a slab in our DFT code, with a search for lower electronic states, 2 runs (80 to 99 atoms): 28 to 217 s each on 16 vCPUs (AMD EPYC).", "searches for saddles and their ends with a learned potential, and not DFT (99 atoms): 31 s on one shared H100.", "rev-vdW-DF2 force constants of an adsorbate by finite differences in our DFT code, 4 runs (99 atoms): 395 to 1,021 s each on 16 vCPUs (AMD EPYC, Intel Xeon)."]}